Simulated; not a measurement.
{"formula": "TbPtSn", "space_group": "Pnma", "property": "Mössbauer parameters", "of": {"nucleus": "119Sn"}, "method": {"name": "r²SCAN", "program": "our DFT code", "known_error": "In our tests its isomer shifts missed 27 measured ones by 0.12 mm/s on average, and its splittings were typically a quarter off, and too large for tin(II)."}, "notes": ["The parameters are for atoms at rest. Velocities are for the γ ray of 23.87 keV. The splitting has the sign of eQVzz, for the excited level's tabulated quadrupole moment Q of −132 mb (Stone, IAEA, INDC(NDS)-0833, 2021).", "The isomer shift is against CaSnO₃ or SnO₂, from the density at the nucleus by a straight line that is fitted to the measured shifts of 27 sites. How well it ranks similar crystals hasn't been tested. Any hyperfine field from the 4f moments of Tb is left out.", "Spin–orbit coupling is left out, which can move the gradients at and beside Pt and Sn. In our tests it moved some heavy elements' by next to nothing, and Bi's in Bi₂Se₃ by over half.", "The remaining notes are on the crystal's structure and ground state.", "A real form can lie above another if it is made at high pressure or temperature. DFT can also misrank two forms, as r²SCAN puts rutile above anatase, and hcp Co above bcc.", "Tb is calculated as trivalent, with its 4f electrons held in the core, so their moment and levels are left out. Its PAW file is pslibrary's, regenerated with an added f projector that was set by agreement with VASP.", "The ground state's values with spin–orbit coupling are our DFT code's without it, plus the changes that VASP finds in r²SCAN, since our DFT code can't add it with our PAW files that hold 4f electrons in the core."], "values": {"sites": {"Sn": {"isomer_shift_mm_per_s": 1.6, "quadrupole_splitting_mm_per_s": -0.82, "Vzz_1e21_V_per_m2": 9.93, "asymmetry": 0.07, "Vzz_axis": "at 87° to its shortest bond (to Pt)"}}}, "structure": {"cell": {"a": 7.228, "b": 4.545, "c": 7.994}, "sites": [["Tb", "4c", 0.0111, 0.25, 0.1957], ["Pt", "4c", 0.2837, 0.25, 0.9097], ["Sn", "4c", 0.1773, 0.25, 0.5846]], "relaxed_in": "r²SCAN", "starting_structure": "a calculated one from the Materials Project"}, "ground_state": {"method": "r²SCAN", "program": "our DFT code", "energy_above_hull_meV_per_atom": 21, "magnetic_order_without_4f_moments": "none"}, "notes_on_the_results": {"notes": ["By Löwdin's projections, Sn's valence shell holds 1.36 s and 3.06 p electrons, of which the p orbital along the axis of Vzz holds 0.97 electrons, and the two across it 1.05 each on average. These counts move charge from anions to cations, so they compare only between sites with like neighbours, and to about 0.03 electron. In our tests an imbalance of under 0.2 electron followed the gradient poorly. In a few test crystals an s electron was worth about +3.6 mm/s of shift, and a p electron −0.4.", "The remaining notes are on the crystal's structure and ground state.", "The crystal lies 21 meV per atom above another structure of this formula, one from the Materials Project in space group P-62m."]}, "run_times": {"this_property": ["Our DFT code, r²SCAN single point with electric field gradients (12 atoms, 672 k-points): 21 s on 16 vCPUs (AMD EPYC).", "Our DFT code, r²SCAN single point with electric field gradients (12 atoms, 320 k-points): 43 s on 4 vCPUs (AMD EPYC).", "Our DFT code, r²SCAN single point (12 atoms, 320 k-points): 53 s on 4 vCPUs (AMD EPYC).", "Together these used 12 vCPU-minutes."]}}